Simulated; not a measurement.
{"formula": "ScSbO3", "space_group": "C2/c", "property": "refractive index and optical absorption", "method": {"name": "r²SCAN by independent particles, moved to HSE06's gap, without excitons, local fields, phonons or spin–orbit coupling", "program": "dft", "known_error": "In our tests on 54 crystals with direct gaps over 1.2 eV, it missed the refractive index measured below the gap by 3% on average, while Abbe numbers were about a quarter too high, and absorption near the edge was often only half the measured."}, "notes": ["Local fields, which are strong in a molecule or a molecular ion, would lower the index most along its bonds, and can halve the birefringence. If p, d or f levels of Sb form a band edge, spin–orbit coupling mixes them, which can brighten a weak or forbidden transition, though not one that parity forbids, and can shrink the spread between polarisations.", "Coordinates of k are in the reciprocal axes of the conventional cell.", "The remaining notes are on the crystal's structure and ground state.", "The gap in r²SCAN is typically 20 to 30% too narrow, by our tests."], "values": {"refractive_index_at_long_wavelengths": 2.16, "electronic_permittivity": 4.65, "refractive_index_at_589_nm": 2.23, "refractive_index_at_589_nm_by_polarisation": {"along b": 2.16, "at 46° from c": 2.25, "at 29° from a": 2.27}, "birefringence_at_long_wavelengths": 0.098, "birefringence_at_589_nm": 0.111, "abbe_number": 23, "onset_of_direct_absorption_at_1_per_μm_eV": 4.34, "onset_above_band_gap_eV": 0.22, "onset_of_direct_absorption_at_10_per_μm_eV": 4.58, "direct_absorption_at_589_nm_per_μm": 0, "efficiency_of_an_ideal_solar_cell_0.5_μm_thick_by_direct_absorption_percent": 0.0}, "structure": {"cell": {"a": 9.857, "b": 5.871, "c": 10.071, "beta": 106.9}, "sites": [["Sc", "4c", 0.25, 0.25, 0], ["Sc", "4e", 0, 0.2416, 0.25], ["Sb", "8f", 0.1418, 0.3444, 0.645], ["O", "8f", 0.0872, 0.328, 0.0904], ["O", "8f", 0.1468, 0.4614, 0.8331], ["O", "8f", 0.1662, 0.0404, 0.3636]], "relaxed_in": "r²SCAN", "starting_structure": "a guess, made by putting other elements into another crystal's structure, and relaxing or resizing it with learned potentials"}, "ground_state": {"method": "r²SCAN", "program": "dft", "energy_above_hull_meV_per_atom": 74, "magnetic_order": "none"}, "notes_on_the_results": {"notes": ["Every transition is moved up by 0.70 eV, which makes the least direct gap 4.19 eV, as in HSE06. The band gap in HSE06 is 4.12 eV, and without phonons nothing is absorbed between the two.", "The transition across r²SCAN's least direct gap, at a point near k = (1, 0.03, 0), is forbidden or nearly so: its Kane energy 2|p|²/m is under 0.01 eV. The first transition at that point whose mean Kane energy is 1 eV or more lies 0.14 eV higher.", "Some polarisation reaches 1 per μm at 4.31 eV, and at 4.45 eV all of them do, a spread of 0.14 eV. The first polarisation lies at 21° from a and the last along b, 90° apart.", "Up to 11 eV, the mean ε₂, smoothed by 0.1 eV, has a peak of 7.0 at 7.4 eV.", "The onsets share the error of HSE06's gap. In our tests on crystals other than halides to which it gave 4 to 6 eV, HSE06 missed 14 measured band gaps by 0.4 eV on average, nearly always too narrow, and 28 edges of absorption by as much, either way."]}, "run_times": {"this_property": ["HSE06 single point with band energies (20 atoms, 24 k-points, bands at 4 k-points): 21 s on 16 vCPUs (AMD EPYC).", "r²SCAN single point with independent-particle optics (20 atoms, 64 k-points, 168 bands, k·p interpolation between the k-points): 81 s on 4 vCPUs (AMD EPYC).", "r²SCAN single point with independent-particle optics (20 atoms, 64 k-points, 1 k-point for the optics, 52 empty bands): 27 s on 4 vCPUs (AMD EPYC).", "Together these used 13 vCPU-minutes."]}}